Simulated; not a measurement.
{"formula": "Rb2SiTeSe2", "space_group": "C2/m", "property": "electric field gradients and quadrupole couplings", "method": {"name": "r²SCAN+rVV10", "program": "dft", "known_error": "In our tests on 74 crystals, 83 quadrupole couplings of various elements lay typically 10% from the measured ones, and within 25% four times in five, though small ones can be far off."}, "notes": ["The gradients are for atoms at rest. Vzz is the tensor's principal value of largest size. A coupling is the size of eQVzz/h, for the isotope's tabulated quadrupole moment Q (Stone, IAEA, INDC(NDS)-0833, 2021). A site's number counts its element's sites in the structure's order.", "Spin–orbit coupling is left out, which can move the gradients at and beside Te. In our tests it moved some heavy elements' by next to nothing, and Bi's in Bi₂Se₃ by over half.", "The remaining notes are on the crystal's structure and ground state.", "The gap in r²SCAN+rVV10 is typically 20 to 30% too narrow, by our tests."], "values": {"sites": {"Rb1": {"Vzz_1e21_V_per_m2": 3.6, "asymmetry": 0.57, "Vzz_axis": "at 53° to its shortest bond (to Se)", "isotope": "87Rb", "quadrupole_coupling_size_MHz": 11.6, "highest_NQR_line_MHz": 6.13}, "Rb2": {"Vzz_1e21_V_per_m2": 2.29, "asymmetry": 0.54, "Vzz_axis": "at 61° to its shortest bond (to Se)", "isotope": "87Rb", "quadrupole_coupling_size_MHz": 7.38, "highest_NQR_line_MHz": 3.87}, "Si": {"Vzz_1e21_V_per_m2": -3.12, "asymmetry": 0.65}, "Te": {"Vzz_1e21_V_per_m2": 54.6, "asymmetry": 0.04}, "Se1": {"Vzz_1e21_V_per_m2": -29.6, "asymmetry": 0.44}, "Se2": {"Vzz_1e21_V_per_m2": 29.6, "asymmetry": 0.17}}}, "structure": {"cell": {"a": 13.928, "b": 7.215, "c": 10.182, "beta": 124.95}, "sites": [["Rb", "4i", 0.0775, 0, 0.3647], ["Rb", "4i", 0.2834, 0, 0.1611], ["Si", "4i", 0.3846, 0, 0.8224], ["Te", "4i", 0.3971, 0, 0.5912], ["Se", "4g", 0, 0.2586, 0], ["Se", "4i", 0.2079, 0, 0.7742]], "relaxed_in": "r²SCAN+rVV10", "starting_structure": "a calculated one from the Open Quantum Materials Database"}, "ground_state": {"method": "r²SCAN+rVV10", "program": "dft", "energy_above_hull_meV_per_atom": 1, "magnetic_order": "none"}, "run_times": {"this_property": ["r²SCAN+rVV10 single point with electric field gradients (12 atoms, 100 k-points): 13 s on 16 vCPUs (Intel Xeon)."]}}